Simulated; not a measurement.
{"step": "Ir(CH2CHCH2)3* + O* → Ir(CH2CHCH2)2* + CH2CH(CH2)O*", "covered_by": "O*, 12 in the cell, or 7.4 a nm²", "face": "Ir(111)", "about": "Part of a network of reactions for the thermal atomic layer deposition of Ir on itself. The slab was cut from the crystal at rev-vdW-DF2's lattice (a = 3.859 Å), and is 11.1 Å thick, with its lowest 67% of atoms held. In rev-vdW-DF2's tests of this slab with Cl, CO and an adatom, a finer k-mesh than the energies' moved an energy of adsorption by up to 0.02 eV (1.0%), a wider cell (where the site was the same) by 0.05 eV (2.3%), and more held layers by 0.06 eV (2.9%), where the percentages are of those energies' mean size.", "method": "Plane-wave PAW DFT in our DFT code. rev-vdW-DF2 made the structures and vibrations, from starts that learned potentials proposed, and r²SCAN+rVV10, optB88-vdW and RPBE are single points on those structures. optB88-vdW is close kin to rev-vdW-DF2, so their agreement shows little. RPBE has no dispersion, so it binds large fragments too weakly, to the slab and to each other. A star marks what is adsorbed. Energies are electronic, with no zero-point energy unless they say so. PET-MAD ran with D3 dispersion. The slab is Ir150, with its lowest 100 atoms held, in a cell of 1.61 nm² by 32.5 Å, with a dipole correction. Its k-mesh is 2×2 shifted for structures and 3×3 shifted for energies, which are extrapolated from a Gaussian smearing of 0.2 eV. Each energy had a search for lower electronic states. rev-vdW-DF2's also tested for a magnet, and the other methods have spin only where it found one. In a bond or a structure the slab's atoms are marked (s) and the layer's (l), and z is from the slab's highest atom under the layer alone. Atoms count as bonded within 1.22 times the sum of their covalent radii plus 0.1 Å, and hollows of different stacking aren't told apart. Wavenumbers are with the slab held still, so by the reduced mass the stretch of a bond to one of its atoms is too low, by up to about half where that atom is much the lighter. The layer is held still too, so the stretch of a heavy atom's bond to one of its light atoms can be several times too low. The layer's copies are spectators, and whatever the equation names is added to them. Every structure has that same count, which stay whole on the slab but are arranged anew, and its energy is taken against the layer alone, as its own search arranged it, which needn't be the lowest way. What is added can squeeze the spectators into the rest of a small cell, which can cost more than on a wide face at this coverage. Only a metal atom that is added, bare or in a complex, may bond to spectators, and not if one of its ligands is their like. Any other bond to one counts as another species, and so as another step. Whether such a layer would form, or last at a process's temperature, isn't tested here. Each reactant and product is at its lowest found, in a cell of its own with the whole layer. But Ir(CH2CHCH2)3* was sought by landing the free molecule, so a lower form may lie behind a barrier. A path may pass through such a form, and the values still count from the given one.", "the_layer_alone_in_rev-vdW-DF2": {"copies_by_their_bonds": {"O to 3 Ir": 12}}, "search": "The learned potential PET-MAD began 64 scans, tried tops in 176 further arrangements of the spectators, and refined the lowest. Another search began from a low pose of Ir(CH2CHCH2)3* that DFT had relaxed. DFT tried only the lowest few paths, and a lower one may exist. Moves between sites, of the spectators too, are taken to be faster than the step.", "known_errors": ["Against 15 barriers of small molecules on Ru, Rh, Ir and NiAl, derived from measurements (three are those of functionals that match molecular beams, one of them RPBE), the mean absolute error was 0.41 eV (46% of the mean size) in rev-vdW-DF2, 0.50 (55%) in r²SCAN+rVV10, 0.35 (39%) in optB88-vdW and 0.16 (18%) in RPBE. On average rev-vdW-DF2 put the 7 from the gas 0.56 eV (77%) too low, the 5 splittings on the surface 0.29 eV (31%) too low and the 3 recombinations 0.28 eV (22%) too high. In rev-vdW-DF2, 29 differences between them of over 0.2 eV (0.87 on average) were 58% off, and 86% had the right sign. So rev-vdW-DF2 missed our pass mark (0.2 eV and 25%, with differences under 50% off and 85% right in sign). RPBE met it. Trends between faces are barely tested. No measured case had a halogen, a precursor or a large ligand, or was on Mo or a silicide.", "In all 26 whole reactions that were checked against tabulated enthalpies (of metal halides, carbonyls and RuO₄), all four methods put the way from the gaseous precursor to the film too far uphill, by a mean 1.6 to 1.9 eV a molecule (47% to 57% of the mean size). Their spread doesn't show this error, and how it's shared among the steps is unknown.", "That check is of clean faces. Among spectators only two values were checked, water's binding among O on Ru and CO's barrier to burning among O on Rh (with 0.44 of a layer, against the measured 0.5), and the mean absolute error was 0.18 eV (20% of the mean size) in rev-vdW-DF2, 0.33 (37%) in r²SCAN+rVV10, 0.18 (21%) in optB88-vdW and 0.27 (30%) in RPBE. These are too few for a pass.", "A lower arrangement may exist. A fragment that is no step's reactant has seldom had such a start.", "Of 161 random states and tops on covered faces, a search twice as long from another seed found one lower by over 0.1 eV for 29 (18%), by 1.12 eV at most, and only a higher one for 25. It found one for 1 of the 2 that had none.", "In 14 random cases with no spin in the narrower cells, VASP's r²SCAN+rVV10 gave the saddles' heights over their two ends within 0.008 eV of this program's on average (1.0% of their mean size), and 0.04 eV at worst."], "outcome": "The top is a saddle that was converged on DFT's forces, with a negative curvature along its mode. DFT relaxations from its two sides gave the structures before and after it. Those could stop at 0.05 eV/Å, so either may be a shelf and no true minimum. It's the highest point of a path of several stages, not all of which DFT followed. The Ir–C distance is already 2.78 Å in the minimum before this saddle, which is past what counts as a bond. DFT also followed that first stretch, and its top lies 0.67 eV lower in rev-vdW-DF2.", "top_above_the_reactants_eV": {"covered": {"rev-vdW-DF2": 1.69, "r²SCAN+rVV10": 1.57, "optB88-vdW": 1.61, "RPBE": 2.12, "range": "0.55 eV, 31% of their mean size (0.12 eV without RPBE)"}}, "rates": {"about": "By transition-state theory, at kT/h over the highest in free energy of the top and the two sides, with no tunnelling, diffusion or count of equivalent paths. Where two fragments meet, a constant is per site, and is to be multiplied by both coverages. The adsorbate's atoms vibrate harmonically on a rigid slab, with imaginary modes and those under 50 cm⁻¹ raised to that, which understates the entropy of what is loosely bound. They leave out the layer's own vibrations and the entropy of its arrangements. The products apart have no energy here, so no rise to them is counted.", "°C": [200, 300, 400], "forward": {"rev-vdW-DF2_zero_point_change_to_the_top_eV": -0.09, "rev-vdW-DF2_prefactor_over_the_top_at_300_°C_per_s": "9.7e+12", "log10_rate_constant_per_s": {"rev-vdW-DF2": [-4.2, -1.1, 1.1], "r²SCAN+rVV10": [-2.9, 0.0, 2.0], "optB88-vdW": [-3.3, -0.4, 1.7], "RPBE": [-8.7, -4.9, -2.1], "range": [5.8, 4.9, 4.1], "range_without_RPBE": [1.3, 1.1, 0.9]}}}, "in_rev-vdW-DF2": {"apart": {"Ir(CH2CHCH2)3*": "C to 1 Ir", "O*": "O to 3 Ir"}, "along_the_path": {"before": {"eV_against_the_top_on_the_structures_mesh": -1.04, "parting_Ir1–C15_Å": 2.78, "forming_C13–O26_Å": 2.82, "bonded": "C to 1 Ir; O to 3 Ir; Ir to a spectator's O"}, "top": {"eV_against_the_top_on_the_structures_mesh": 0.0, "parting_Ir1–C15_Å": 2.86, "forming_C13–O26_Å": 1.71, "bonded": "C to 1 Ir; O to 2 Ir; Ir to a spectator's O"}, "after": {"eV_against_the_top_on_the_structures_mesh": -0.06, "parting_Ir1–C15_Å": 2.88, "forming_C13–O26_Å": 1.5, "bonded": "C to 1 Ir; O to 2 Ir; Ir to a spectator's O"}}, "at_the_top": {"bonds_to_the_slab_Å": {"C15–Ir(s)": [2.14], "O26–Ir(s)": [2.08, 2.1]}, "own_bonds_Å": {"Ir1–C2": 2.25, "Ir1–C5": 2.15, "C2–C5": 1.4, "Ir1–C7": 2.1, "C5–C7": 1.45, "C10–C13": 1.42, "C13–C15": 1.51, "Ir1–C18": 2.09, "Ir1–C21": 2.11, "C18–C21": 1.45, "Ir1–C23": 2.22, "C21–C23": 1.41, "C13–O26": 1.71}, "bader_charge_e": 0.22, "bader_charges_e": {"Ir1": 0.69, "C2": -0.08, "C5": -0.08, "C7": -0.1, "C10": -0.04, "C13": 0.21, "C15": -0.14, "C18": -0.07, "C21": -0.05, "C23": -0.14, "O26": -0.72}, "work_function_eV": {"the_layer_alone": 6.26, "with_it": 4.65}, "moment_of_the_cell_μB": 0.5, "wavenumbers_cm-1": "505i 42 43 68 73 92 97 130 141 151 164 179 207 238 282 315 338 342 378 390 404 428 457 465 477 566 583 585 736 756 763 778 817 825 886 898 904 934 940 959 963 974 990 994 1003 1010 1021 1118 1139 1156 1162 1199 1217 1217 1336 1374 1378 1380 1436 1439 1450 1471 1477 2684 2986 2995 2995 3009 3028 3046 3054 3060 3067 3070 3086 3122 3135 3161", "to_the_nearest_spectators_Å": ["Ir1–O(l) 2.22", "H25–O(l) 1.98", "H6–O(l) 2.39"], "structure_Å": "Ir1 0.00 0.00 3.45; C2 -0.43 2.21 3.37; H3 0.35 2.63 4.01; H4 -0.55 2.69 2.40; C5 -1.50 1.47 3.90; H6 -2.44 1.39 3.34; C7 -1.20 0.63 5.05; H8 -0.60 1.06 5.86; H9 -1.97 -0.07 5.38; C10 -3.79 -1.70 3.67; H11 -4.38 -2.22 4.42; H12 -3.95 -0.63 3.54; C13 -2.96 -2.42 2.78; H14 -2.69 -3.43 3.11; C15 -1.84 -1.71 2.07; H16 -0.89 -2.20 2.33; H17 -1.83 -0.62 2.36; C18 1.81 0.40 4.40; H19 2.60 0.43 3.63; H20 1.84 1.23 5.11; C21 1.30 -0.88 4.85; H22 0.91 -1.00 5.86; C23 1.13 -1.87 3.86; H24 0.56 -2.77 4.10; H25 1.85 -1.97 3.04; O26 -4.07 -2.99 1.60; Ir(s) -1.79 -1.66 -0.07; Ir(s) -3.23 -4.03 -0.02; Ir(s) -4.52 -1.76 -0.02; O(l) 0.76 -0.11 1.37; O(l) 2.33 -2.45 1.18; O(l) -3.21 2.29 1.26"}}, "notes": ["Ir(CH2CHCH2)3* is bound differently on the clean face (C to 1 Ir (×2)), so the two faces' values are of unlike states.", "Some of the clean face's values are from a cell of another width.", "The clean face's top is no saddle."], "run_times": ["a search for a fragment's layers with the learned potential PET-MAD (179 atoms): 2,130 s on 16 vCPUs (AMD EPYC).", "anneals by molecular dynamics, and relaxations with a learned potential, and not DFT (162 atoms): 146 s on one shared H100.", "relaxations with a learned potential, and not DFT (162 atoms): 1 s on one shared H100.", "rev-vdW-DF2 relaxation of a slab in our DFT code, 4 runs (162 atoms): 179 to 242 s each on 16 vCPUs (AMD EPYC).", "a run of our DFT code that needed more memory, 4 runs (162 to 188 atoms): 199 to 17,704 s each on 16 vCPUs (AMD EPYC, Intel Xeon).", "rev-vdW-DF2 single point on a slab in our DFT code, with a search for lower electronic states, 3 runs (162 to 188 atoms): 723 to 1,594 s each on 32 vCPUs (AMD EPYC, Intel Xeon).", "a search for a fragment's poses with the learned potential PET-MAD (175 atoms): 2,022 s on 16 vCPUs (AMD EPYC).", "a search for a step's saddles with the learned potential PET-MAD, 3 runs (176 to 188 atoms): 9,726 to 15,797 s each on 16 vCPUs (AMD EPYC, Intel Xeon).", "a search for a fragment's poses among spectators with the learned potential PET-MAD (187 atoms): 929 s on 16 vCPUs (Intel Xeon).", "rev-vdW-DF2 search for a saddle and its ends in our DFT code, with the learned potential PET-MAD choosing the steps, 2 runs (188 atoms): 4,635 to 19,323 s each on 16 vCPUs (AMD EPYC).", "r²SCAN+rVV10 single point on a slab in our DFT code, with a search for lower electronic states (162 atoms): 968 s on 16 vCPUs (AMD EPYC).", "optB88-vdW single point on a slab in our DFT code, with a search for lower electronic states (162 atoms): 267 s on 16 vCPUs (AMD EPYC).", "RPBE single point on a slab in our DFT code, with a search for lower electronic states (162 atoms): 201 s on 16 vCPUs (AMD EPYC).", "rev-vdW-DF2 single point on a slab in our DFT code, with a search for lower electronic states (162 atoms): 91 s on 16 vCPUs (AMD EPYC).", "rev-vdW-DF2 relaxation of a held top in our DFT code, with the learned potential PET-MAD choosing the steps (188 atoms): 814 s on 16 vCPUs (Intel Xeon).", "rev-vdW-DF2 search for a saddle and its ends in our DFT code, with the learned potential PET-MAD choosing the steps, 2 runs (188 atoms): 5,425 to 22,633 s each on 32 vCPUs (Intel Xeon).", "r²SCAN+rVV10 single point on a slab in our DFT code, with a search for lower electronic states (188 atoms): 1,319 s on 32 vCPUs (Intel Xeon).", "optB88-vdW single point on a slab in our DFT code, with a search for lower electronic states (188 atoms): 1,094 s on 32 vCPUs (AMD EPYC).", "RPBE single point on a slab in our DFT code, with a search for lower electronic states (188 atoms): 675 s on 32 vCPUs (AMD EPYC).", "rev-vdW-DF2 force constants of an adsorbate by finite differences in our DFT code, 5 runs (188 atoms): 5,395 to 14,245 s each on 16 vCPUs (Intel Xeon)."]}